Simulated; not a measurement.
{"material": "amorphous NbYO₄ on 4H-SiC", "family": "amorphous insulators on GaN and silicon carbide", "design": {"channel": "4H-SiC", "host": "Y", "guest": "Nb", "share": 0.5, "nitrogen": 0}, "what": "one periodic stack of amorphous NbYO₄ and 4H-SiC(0001), with two interfaces", "formula": "Nb15Y15C120H24O72Si120", "method": "Quenched from the melt with the learned potential PET-MAD, and partly relaxed in r²SCAN with the channel's inner planes held. The barriers use this stack's line-up, HSE06 edges for the channel, and dielectric-dependent PBE0 edges for the vibrating glass. The channel is two mirrored halves, whose backs are capped with hydrogen and face each other across a gap.", "check_against_measurements": {"summary": "Barriers for holes were compared with 18 photoemission values from three groups, mostly of simple oxides on GaN. A change of insulator within one group's values was 0.63 eV off, against 1.03 eV for predicting no change, but among the metal oxides alone it was hardly better than predicting no change. Barriers for electrons failed the same check (1.6 eV off, no better than no change), and oxynitrides, the interface's own dipole and the other properties are unchecked.", "properties": {"barrier for holes": {"bar": "missed, with an error in a change of 0.63 eV, where 0.5 was allowed and predicting no change gives 1.03", "least_change_taken_as_resolved": "0.65 eV"}}, "failed": {"barrier for electrons": "an error in a change of 1.63 eV, against a bar of 0.50 and 1.60 for predicting no change"}}, "known_limit": "Against 12 measured cases on GaN and SiC, ten of this method's conduction edges were within about 0.8 eV, as often high as low. MgO's was about 3 eV too low, and that of an oxide of Al and Ti 1.5 eV too high. So a change in the barrier for electrons between insulators was no better than predicting none.", "caveats": ["By our own rule, a cell is partly crystallised if its cations' strongest Bragg peak is over half a perfect crystal's. Glassy ones have 0.15 to 0.4 of it, and some lie between.", "The hybrid's gaps of these glasses can miss those of real films by about 2 eV either way. Silica's is 9.9 eV against a measured 8.9 (Afanas'ev and Stesmans, 2000), and MgO's barriers on GaN are 2.3 eV for holes and 0.1 for electrons, against a measured 1.2 and 2.8 (Supardan and colleagues, 2019)."], "quench_ps": 14.1, "partly_crystallised": false, "strongest_bragg_peak_of_the_cations": 0.216, "barriers_ev": {"electrons": 0.167, "holes": 2.146}, "r2scan_gap_at_one_k_point_ev": 2.018, "largest_force_left_ev_angstrom": 0.053, "structure_from_learned_potential": {"lattice_angstrom": [[9.228, 5.328, 0.0], [-9.228, 5.328, 0.0], [0.0, 0.0, 44.232]], "sites_fractional": [["Si", 0.0016, 0.5011, 0.6204], ["Si", 0.1665, 0.8358, 0.6204], ["Si", 0.0022, 0.003, 0.6186], ["Si", 0.165, 0.335, 0.6185], ["Si", 0.3329, 0.6694, 0.6211], ["Si", 0.3354, 0.1713, 0.6184], ["Si", 0.499, 0.5014, 0.617], ["Si", 0.6661, 0.8352, 0.6197], ["Si", 0.4992, 0.9994, 0.6213], ["Si", 0.6629, 0.3365, 0.6207], ["Si", 0.8356, 0.6704, 0.6197], ["Si", 0.8346, 0.1733, 0.6216], ["C", 0.1658, 0.6691, 0.606], ["C", 0.3334, 0.0017, 0.6063], ["C", 0.1673, 0.1692, 0.6047], ["C", 0.3313, 0.5021, 0.6053], ["C", 0.5004, 0.8347, 0.6057], ["C", 0.5003, 0.3349, 0.604], ["C", 0.6689, 0.6702, 0.6053], ["C", 0.8341, 0.004, 0.6068], ["C", 0.6658, 0.1693, 0.6069], ["C", 0.8332, 0.5013, 0.6068], ["C", 0.0011, 0.836, 0.6052], ["C", 0.9996, 0.3354, 0.6051], ["Si", 0.1664, 0.6671, 0.5632], ["Si", 0.3334, 0.9999, 0.5631], ["Si", 0.1667, 0.1671, 0.5623], ["Si", 0.3325, 0.5005, 0.5626], ["Si", 0.5, 0.8336, 0.5631], ["Si", 0.5002, 0.333, 0.5621], ["Si", 0.6674, 0.6677, 0.5626], ["Si", 0.8332, 0.001, 0.5632], ["Si", 0.6664, 0.1671, 0.5636], ["Si", 0.8333, 0.5, 0.5633], ["Si", 0.0003, 0.8336, 0.5626], ["Si", 0.9996, 0.3337, 0.5627], ["C", 0.1667, 0.5, 0.5485], ["C", 0.3333, 0.8333, 0.5485], ["C", 0.1667, 1.0, 0.5485], ["C", 0.3333, 0.3333, 0.5485], ["C", 0.5, 0.6667, 0.5485], ["C", 0.5, 0.1667, 0.5485], ["C", 0.6667, 0.5, 0.5485], ["C", 0.8333, 0.8333, 0.5485], ["C", 0.6667, 1.0, 0.5485], ["C", 0.8333, 0.3333, 0.5485], ["C", 0.0, 0.6667, 0.5485], ["C", 0.0, 0.1667, 0.5485], ["Si", 0.1667, 0.5, 0.5057], ["Si", 0.3333, 0.8333, 0.5057], ["Si", 0.1667, 1.0, 0.5057], ["Si", 0.3333, 0.3333, 0.5057], ["Si", 0.5, 0.6667, 0.5057], ["Si", 0.5, 0.1667, 0.5057], ["Si", 0.6667, 0.5, 0.5057], ["Si", 0.8333, 0.8333, 0.5057], ["Si", 0.6667, 1.0, 0.5057], ["Si", 0.8333, 0.3333, 0.5057], ["Si", 0.0, 0.6667, 0.5057], ["Si", 0.0, 0.1667, 0.5057], ["C", 0.1667, 0.6667, 0.4915], ["C", 0.3333, 0.0, 0.4915], ["C", 0.1667, 0.1667, 0.4915], ["C", 0.3333, 0.5, 0.4915], ["C", 0.5, 0.8333, 0.4915], ["C", 0.5, 0.3333, 0.4915], ["C", 0.6667, 0.6667, 0.4915], ["C", 0.8333, 0.0, 0.4915], ["C", 0.6667, 0.1667, 0.4915], ["C", 0.8333, 0.5, 0.4915], ["C", 0.0, 0.8333, 0.4915], ["C", 0.0, 0.3333, 0.4915], ["Si", 0.1667, 0.6667, 0.4488], ["Si", 0.3333, 0.0, 0.4488], ["Si", 0.1667, 0.1667, 0.4488], ["Si", 0.3333, 0.5, 0.4488], ["Si", 0.5, 0.8333, 0.4488], ["Si", 0.5, 0.3333, 0.4488], ["Si", 0.6667, 0.6667, 0.4488], ["Si", 0.8333, 0.0, 0.4488], ["Si", 0.6667, 0.1667, 0.4488], ["Si", 0.8333, 0.5, 0.4488], ["Si", 0.0, 0.8333, 0.4488], ["Si", 0.0, 0.3333, 0.4488], ["C", 1.0, 0.5, 0.4347], ["C", 0.1667, 0.8333, 0.4347], ["C", 0.0, 0.0, 0.4347], ["C", 0.1667, 0.3333, 0.4347], ["C", 0.3333, 0.6667, 0.4347], ["C", 0.3333, 0.1667, 0.4347], ["C", 0.5, 0.5, 0.4347], ["C", 0.6667, 0.8333, 0.4347], ["C", 0.5, 1.0, 0.4347], ["C", 0.6667, 0.3333, 0.4347], ["C", 0.8333, 0.6667, 0.4347], ["C", 0.8333, 0.1667, 0.4347], ["Si", 1.0, 0.5, 0.3919], ["Si", 0.1667, 0.8333, 0.3919], ["Si", 0.0, 0.0, 0.3919], ["Si", 0.1667, 0.3333, 0.3919], ["Si", 0.3333, 0.6667, 0.3919], ["Si", 0.3333, 0.1667, 0.3919], ["Si", 0.5, 0.5, 0.3919], ["Si", 0.6667, 0.8333, 0.3919], ["Si", 0.5, 1.0, 0.3919], ["Si", 0.6667, 0.3333, 0.3919], ["Si", 0.8333, 0.6667, 0.3919], ["Si", 0.8333, 0.1667, 0.3919], ["C", 0.1667, 0.6667, 0.3776], ["C", 0.3333, 0.0, 0.3776], ["C", 0.1667, 0.1667, 0.3776], ["C", 0.3333, 0.5, 0.3776], ["C", 0.5, 0.8333, 0.3776], ["C", 0.5, 0.3333, 0.3776], ["C", 0.6667, 0.6667, 0.3776], ["C", 0.8333, 0.0, 0.3776], ["C", 0.6667, 0.1667, 0.3776], ["C", 0.8333, 0.5, 0.3776], ["C", 0.0, 0.8333, 0.3776], ["C", 0.0, 0.3333, 0.3776], ["H", 0.1667, 0.6667, 0.3534], ["H", 0.3333, 0.0, 0.3534], ["H", 0.1667, 0.1667, 0.3534], ["H", 0.3333, 0.5, 0.3534], ["H", 0.5, 0.8333, 0.3534], ["H", 0.5, 0.3333, 0.3534], ["H", 0.6667, 0.6667, 0.3534], ["H", 0.8333, 0.0, 0.3534], ["H", 0.6667, 0.1667, 0.3534], ["H", 0.8333, 0.5, 0.3534], ["H", 0.0, 0.8333, 0.3534], ["H", 0.0, 0.3333, 0.3534], ["Si", 0.9945, 0.4949, 0.9986], ["Si", 0.171, 0.8353, 0.9984], ["Si", 0.9982, 0.0048, 0.9987], ["Si", 0.1695, 0.3393, 0.9989], ["Si", 0.335, 0.6693, 0.9993], ["Si", 0.3359, 0.1656, 0.9998], ["Si", 0.4981, 0.5012, 0.9991], ["Si", 0.6706, 0.8359, 0.9999], ["Si", 0.501, 0.9999, 0.0025], ["Si", 0.6652, 0.3352, 0.0035], ["Si", 0.8345, 0.6664, 0.9985], ["Si", 0.8314, 0.1668, 0.001], ["C", 0.1636, 0.6653, 0.0128], ["C", 0.3331, 0.9992, 0.0148], ["C", 0.1679, 0.1687, 0.0127], ["C", 0.3338, 0.5023, 0.0143], ["C", 0.5032, 0.8339, 0.0144], ["C", 0.4973, 0.3343, 0.0145], ["C", 0.6681, 0.6675, 0.0133], ["C", 0.8338, 0.0019, 0.0146], ["C", 0.6671, 0.1677, 0.0155], ["C", 0.8344, 0.5023, 0.0147], ["C", 0.0021, 0.8369, 0.0118], ["C", 0.9997, 0.3328, 0.0137], ["Si", 0.1657, 0.6662, 0.0561], ["Si", 0.3326, 0.9995, 0.0572], ["Si", 0.1668, 0.1671, 0.0562], ["Si", 0.3333, 0.5003, 0.0567], ["Si", 0.5006, 0.8328, 0.057], ["Si", 0.4989, 0.3336, 0.0571], ["Si", 0.6668, 0.6667, 0.0564], ["Si", 0.8336, 0.0002, 0.0571], ["Si", 0.667, 0.1667, 0.0578], ["Si", 0.8342, 0.5012, 0.0571], ["Si", 0.0005, 0.8341, 0.0559], ["Si", 0.0003, 0.3337, 0.0566], ["C", 0.1667, 0.5, 0.071], ["C", 0.3333, 0.8333, 0.071], ["C", 0.1667, 1.0, 0.071], ["C", 0.3333, 0.3333, 0.071], ["C", 0.5, 0.6667, 0.071], ["C", 0.5, 0.1667, 0.071], ["C", 0.6667, 0.5, 0.071], ["C", 0.8333, 0.8333, 0.071], ["C", 0.6667, 1.0, 0.071], ["C", 0.8333, 0.3333, 0.071], ["C", 0.0, 0.6667, 0.071], ["C", 0.0, 0.1667, 0.071], ["Si", 0.1667, 0.5, 0.1138], ["Si", 0.3333, 0.8333, 0.1138], ["Si", 0.1667, 1.0, 0.1138], ["Si", 0.3333, 0.3333, 0.1138], ["Si", 0.5, 0.6667, 0.1138], ["Si", 0.5, 0.1667, 0.1138], ["Si", 0.6667, 0.5, 0.1138], ["Si", 0.8333, 0.8333, 0.1138], ["Si", 0.6667, 1.0, 0.1138], ["Si", 0.8333, 0.3333, 0.1138], ["Si", 0.0, 0.6667, 0.1138], ["Si", 0.0, 0.1667, 0.1138], ["C", 0.1667, 0.6667, 0.1281], ["C", 0.3333, 0.0, 0.1281], ["C", 0.1667, 0.1667, 0.1281], ["C", 0.3333, 0.5, 0.1281], ["C", 0.5, 0.8333, 0.1281], ["C", 0.5, 0.3333, 0.1281], ["C", 0.6667, 0.6667, 0.1281], ["C", 0.8333, 0.0, 0.1281], ["C", 0.6667, 0.1667, 0.1281], ["C", 0.8333, 0.5, 0.1281], ["C", 0.0, 0.8333, 0.1281], ["C", 0.0, 0.3333, 0.1281], ["Si", 0.1667, 0.6667, 0.1708], ["Si", 0.3333, 0.0, 0.1708], ["Si", 0.1667, 0.1667, 0.1708], ["Si", 0.3333, 0.5, 0.1708], ["Si", 0.5, 0.8333, 0.1708], ["Si", 0.5, 0.3333, 0.1708], ["Si", 0.6667, 0.6667, 0.1708], ["Si", 0.8333, 0.0, 0.1708], ["Si", 0.6667, 0.1667, 0.1708], ["Si", 0.8333, 0.5, 0.1708], ["Si", 0.0, 0.8333, 0.1708], ["Si", 0.0, 0.3333, 0.1708], ["C", 1.0, 0.5, 0.1849], ["C", 0.1667, 0.8333, 0.1849], ["C", 0.0, 0.0, 0.1849], ["C", 0.1667, 0.3333, 0.1849], ["C", 0.3333, 0.6667, 0.1849], ["C", 0.3333, 0.1667, 0.1849], ["C", 0.5, 0.5, 0.1849], ["C", 0.6667, 0.8333, 0.1849], ["C", 0.5, 1.0, 0.1849], ["C", 0.6667, 0.3333, 0.1849], ["C", 0.8333, 0.6667, 0.1849], ["C", 0.8333, 0.1667, 0.1849], ["Si", 1.0, 0.5, 0.2277], ["Si", 0.1667, 0.8333, 0.2277], ["Si", 0.0, 0.0, 0.2277], ["Si", 0.1667, 0.3333, 0.2277], ["Si", 0.3333, 0.6667, 0.2277], ["Si", 0.3333, 0.1667, 0.2277], ["Si", 0.5, 0.5, 0.2277], ["Si", 0.6667, 0.8333, 0.2277], ["Si", 0.5, 1.0, 0.2277], ["Si", 0.6667, 0.3333, 0.2277], ["Si", 0.8333, 0.6667, 0.2277], ["Si", 0.8333, 0.1667, 0.2277], ["C", 0.1667, 0.6667, 0.242], ["C", 0.3333, 0.0, 0.242], ["C", 0.1667, 0.1667, 0.242], ["C", 0.3333, 0.5, 0.242], ["C", 0.5, 0.8333, 0.242], ["C", 0.5, 0.3333, 0.242], ["C", 0.6667, 0.6667, 0.242], ["C", 0.8333, 0.0, 0.242], ["C", 0.6667, 0.1667, 0.242], ["C", 0.8333, 0.5, 0.242], ["C", 0.0, 0.8333, 0.242], ["C", 0.0, 0.3333, 0.242], ["H", 0.1667, 0.6667, 0.2661], ["H", 0.3333, 0.0, 0.2661], ["H", 0.1667, 0.1667, 0.2661], ["H", 0.3333, 0.5, 0.2661], ["H", 0.5, 0.8333, 0.2661], ["H", 0.5, 0.3333, 0.2661], ["H", 0.6667, 0.6667, 0.2661], ["H", 0.8333, 0.0, 0.2661], ["H", 0.6667, 0.1667, 0.2661], ["H", 0.8333, 0.5, 0.2661], ["H", 0.0, 0.8333, 0.2661], ["H", 0.0, 0.3333, 0.2661], ["Nb", 0.3257, 0.0968, 0.8288], ["O", 0.0214, 0.0078, 0.6563], ["O", 0.4152, 0.2812, 0.8093], ["Y", 0.6284, 0.7677, 0.857], ["O", 0.5587, 0.1723, 0.9187], ["O", 0.3614, 0.1448, 0.7557], ["Y", 0.9685, 0.1599, 0.8563], ["Y", 0.3094, 0.7977, 0.6938], ["O", 0.8131, 0.4463, 0.9111], ["Nb", 0.5452, 0.4195, 0.689], ["O", 0.6674, 0.3342, 0.9668], ["O", 0.509, 0.4657, 0.7599], ["O", 0.4968, 0.5046, 0.9624], ["O", 0.9453, 0.7339, 0.7862], ["O", 0.6193, 0.1884, 0.766], ["O", 0.2122, 0.3631, 0.7697], ["O", 0.0698, 0.2199, 0.7095], ["O", 0.9285, 0.5984, 0.8435], ["O", 0.9507, 0.3857, 0.7695], ["O", 0.2684, 0.7909, 0.7489], ["Y", 0.0097, 0.6501, 0.9286], ["O", 0.7298, 0.0096, 0.7135], ["O", 0.6462, 0.3409, 0.6581], ["O", 0.3396, 0.6778, 0.9634], ["O", 0.8504, 0.8296, 0.7085], ["Nb", 0.5292, 0.3125, 0.771], ["Y", 0.7927, 0.1361, 0.7614], ["Y", 0.5858, 0.0568, 0.8784], ["O", 0.6194, 0.5353, 0.8527], ["Nb", 0.7682, 0.5776, 0.825], ["O", 0.6008, 0.594, 0.7071], ["Y", 0.1887, 0.1897, 0.9323], ["O", 0.4953, 0.9999, 0.9657], ["O", 0.6035, 0.3272, 0.7166], ["Nb", 0.4359, 0.9728, 0.7605], ["O", 0.7077, 0.4315, 0.797], ["Nb", 0.0738, 0.9338, 0.8769], ["O", 0.1341, 0.0321, 0.7985], ["Nb", 0.8274, 0.0135, 0.9316], ["O", 0.9856, 0.0609, 0.9035], ["O", 0.5771, 0.9317, 0.7701], ["Nb", 0.0225, 0.3704, 0.6891], ["O", 0.1583, 0.8371, 0.658], ["Nb", 0.369, 0.9965, 0.9348], ["O", 0.4943, 0.9938, 0.658], ["Y", 0.1826, 0.6512, 0.8501], ["Y", 0.0479, 0.6274, 0.7599], ["O", 0.8383, 0.6631, 0.9614], ["O", 0.8164, 0.1597, 0.9632], ["O", 0.4762, 0.1461, 0.8548], ["O", 0.3325, 0.1869, 0.6557], ["Nb", 0.6706, 0.8271, 0.6995], ["Y", 0.6582, 0.6515, 0.9317], ["O", 0.4855, 0.5856, 0.8991], ["Y", 0.1554, 0.1373, 0.7533], ["O", 0.398, 0.6605, 0.8485], ["O", 0.1474, 0.608, 0.899], ["Nb", 0.0877, 0.387, 0.7968], ["Y", 0.36, 0.431, 0.86], ["O", 0.9701, 0.4732, 0.9616], ["O", 0.2045, 0.1484, 0.8561], ["O", 0.361, 0.9795, 0.8021], ["O", 0.7975, 0.1577, 0.9082], ["O", 0.4602, 0.0064, 0.7174], ["O", 0.2235, 0.0171, 0.9101], ["O", 0.9862, 0.0238, 0.9611], ["O", 0.2157, 0.3436, 0.8982], ["O", 0.8415, 0.192, 0.6583], ["O", 0.0072, 0.4889, 0.6576], ["O", 0.1759, 0.3485, 0.962], ["O", 0.1429, 0.0133, 0.7073], ["O", 0.3386, 0.1528, 0.9626], ["O", 0.7402, 0.7469, 0.8145], ["O", 0.4786, 0.7449, 0.7139], ["O", 0.1852, 0.8814, 0.8535], ["O", 0.034, 0.7046, 0.7117], ["O", 0.9108, 0.9862, 0.7647], ["Nb", 0.9334, 0.8955, 0.7984], ["O", 0.4002, 0.8951, 0.9056], ["O", 0.7223, 0.0073, 0.8525], ["Y", 0.6482, 0.1643, 0.6904], ["O", 0.8666, 0.3063, 0.7136], ["O", 0.9398, 0.7758, 0.899], ["O", 0.8532, 0.6857, 0.6569], ["Nb", 0.7531, 0.2915, 0.9348], ["Y", 0.3735, 0.5258, 0.7331], ["O", 0.9416, 0.1867, 0.8059], ["O", 0.5028, 0.4959, 0.6531], ["O", 0.1682, 0.5198, 0.7127], ["Nb", 0.9917, 0.8126, 0.6868], ["O", 0.7087, 0.8632, 0.9065], ["O", 0.3297, 0.6745, 0.657], ["O", 0.149, 0.3177, 0.6561], ["O", 0.1535, 0.5916, 0.8001], ["O", 0.6698, 0.8352, 0.6573], ["Nb", 0.1754, 0.1691, 0.6817], ["O", 0.3463, 0.3331, 0.705], ["Y", 0.2832, 0.5431, 0.9248], ["O", 0.6932, 0.8487, 0.9624], ["O", 0.1894, 0.8441, 0.9604], ["O", 0.9444, 0.9386, 0.8455], ["O", 0.1314, 0.3963, 0.8409]]}, "structure_after_r2scan": {"lattice_angstrom": [[9.228, 5.328, 0.0], [-9.228, 5.328, 0.0], [0.0, 0.0, 44.232]], "sites_fractional": [["Si", 0.0011, 0.4995, 0.6199], ["Si", 0.1651, 0.8331, 0.6203], ["Si", 0.9996, 0.999, 0.6182], ["Si", 0.163, 0.332, 0.618], ["Si", 0.3316, 0.6662, 0.6204], ["Si", 0.3333, 0.1695, 0.619], ["Si", 0.497, 0.4991, 0.617], ["Si", 0.6639, 0.8322, 0.6193], ["Si", 0.498, 0.9974, 0.621], ["Si", 0.661, 0.333, 0.621], ["Si", 0.8344, 0.6677, 0.6194], ["Si", 0.8326, 0.1704, 0.6215], ["C", 0.1652, 0.6675, 0.6057], ["C", 0.332, 0.0004, 0.6065], ["C", 0.1655, 0.1662, 0.6047], ["C", 0.33, 0.4992, 0.605], ["C", 0.4989, 0.8326, 0.6055], ["C", 0.4988, 0.3329, 0.6044], ["C", 0.6671, 0.6673, 0.6054], ["C", 0.8322, 0.0014, 0.6067], ["C", 0.6647, 0.1673, 0.6068], ["C", 0.8316, 0.4986, 0.6069], ["C", 0.9997, 0.8332, 0.605], ["C", 0.9979, 0.333, 0.605], ["Si", 0.1664, 0.6669, 0.563], ["Si", 0.3331, 0.9999, 0.5632], ["Si", 0.1666, 0.1665, 0.5623], ["Si", 0.3323, 0.4999, 0.5625], ["Si", 0.4997, 0.8332, 0.563], ["Si", 0.4999, 0.3326, 0.5623], ["Si", 0.667, 0.6671, 0.5626], ["Si", 0.8329, 0.0006, 0.5631], ["Si", 0.6664, 0.1669, 0.5635], ["Si", 0.8329, 0.4993, 0.5633], ["Si", 0.0002, 0.8331, 0.5625], ["Si", 0.9993, 0.3332, 0.5626], ["C", 0.1667, 0.5, 0.5485], ["C", 0.3333, 0.8333, 0.5485], ["C", 0.1667, 1.0, 0.5485], ["C", 0.3333, 0.3333, 0.5485], ["C", 0.5, 0.6667, 0.5485], ["C", 0.5, 0.1667, 0.5485], ["C", 0.6667, 0.5, 0.5485], ["C", 0.8333, 0.8333, 0.5485], ["C", 0.6667, 1.0, 0.5485], ["C", 0.8333, 0.3333, 0.5485], ["C", 0.0, 0.6667, 0.5485], ["C", 0.0, 0.1667, 0.5485], ["Si", 0.1667, 0.5, 0.5057], ["Si", 0.3333, 0.8333, 0.5057], ["Si", 0.1667, 1.0, 0.5057], ["Si", 0.3333, 0.3333, 0.5057], ["Si", 0.5, 0.6667, 0.5057], ["Si", 0.5, 0.1667, 0.5057], ["Si", 0.6667, 0.5, 0.5057], ["Si", 0.8333, 0.8333, 0.5057], ["Si", 0.6667, 1.0, 0.5057], ["Si", 0.8333, 0.3333, 0.5057], ["Si", 0.0, 0.6667, 0.5057], ["Si", 0.0, 0.1667, 0.5057], ["C", 0.1667, 0.6667, 0.4915], ["C", 0.3333, 0.0, 0.4915], ["C", 0.1667, 0.1667, 0.4915], ["C", 0.3333, 0.5, 0.4915], ["C", 0.5, 0.8333, 0.4915], ["C", 0.5, 0.3333, 0.4915], ["C", 0.6667, 0.6667, 0.4915], ["C", 0.8333, 0.0, 0.4915], ["C", 0.6667, 0.1667, 0.4915], ["C", 0.8333, 0.5, 0.4915], ["C", 0.0, 0.8333, 0.4915], ["C", 0.0, 0.3333, 0.4915], ["Si", 0.1667, 0.6667, 0.4488], ["Si", 0.3333, 0.0, 0.4488], ["Si", 0.1667, 0.1667, 0.4488], ["Si", 0.3333, 0.5, 0.4488], ["Si", 0.5, 0.8333, 0.4488], ["Si", 0.5, 0.3333, 0.4488], ["Si", 0.6667, 0.6667, 0.4488], ["Si", 0.8333, 0.0, 0.4488], ["Si", 0.6667, 0.1667, 0.4488], ["Si", 0.8333, 0.5, 0.4488], ["Si", 0.0, 0.8333, 0.4488], ["Si", 0.0, 0.3333, 0.4488], ["C", 1.0, 0.5, 0.4347], ["C", 0.1667, 0.8333, 0.4347], ["C", 0.0, 0.0, 0.4347], ["C", 0.1667, 0.3333, 0.4347], ["C", 0.3333, 0.6667, 0.4347], ["C", 0.3333, 0.1667, 0.4347], ["C", 0.5, 0.5, 0.4347], ["C", 0.6667, 0.8333, 0.4347], ["C", 0.5, 1.0, 0.4347], ["C", 0.6667, 0.3333, 0.4347], ["C", 0.8333, 0.6667, 0.4347], ["C", 0.8333, 0.1667, 0.4347], ["Si", 1.0, 0.5, 0.3919], ["Si", 0.1667, 0.8333, 0.3919], ["Si", 0.0, 0.0, 0.3919], ["Si", 0.1667, 0.3333, 0.3919], ["Si", 0.3333, 0.6667, 0.3919], ["Si", 0.3333, 0.1667, 0.3919], ["Si", 0.5, 0.5, 0.3919], ["Si", 0.6667, 0.8333, 0.3919], ["Si", 0.5, 1.0, 0.3919], ["Si", 0.6667, 0.3333, 0.3919], ["Si", 0.8333, 0.6667, 0.3919], ["Si", 0.8333, 0.1667, 0.3919], ["C", 0.1667, 0.6667, 0.3776], ["C", 0.3333, 0.0, 0.3776], ["C", 0.1667, 0.1667, 0.3776], ["C", 0.3333, 0.5, 0.3776], ["C", 0.5, 0.8333, 0.3776], ["C", 0.5, 0.3333, 0.3776], ["C", 0.6667, 0.6667, 0.3776], ["C", 0.8333, 0.0, 0.3776], ["C", 0.6667, 0.1667, 0.3776], ["C", 0.8333, 0.5, 0.3776], ["C", 0.0, 0.8333, 0.3776], ["C", 0.0, 0.3333, 0.3776], ["H", 0.1667, 0.6667, 0.3534], ["H", 0.3333, 0.0, 0.3534], ["H", 0.1667, 0.1667, 0.3534], ["H", 0.3333, 0.5, 0.3534], ["H", 0.5, 0.8333, 0.3534], ["H", 0.5, 0.3333, 0.3534], ["H", 0.6667, 0.6667, 0.3534], ["H", 0.8333, 0.0, 0.3534], ["H", 0.6667, 0.1667, 0.3534], ["H", 0.8333, 0.5, 0.3534], ["H", 0.0, 0.8333, 0.3534], ["H", 0.0, 0.3333, 0.3534], ["Si", 0.9965, 0.4938, 0.9993], ["Si", 0.1703, 0.8329, 0.9995], ["Si", 0.9982, 0.0023, 0.9993], ["Si", 0.1706, 0.3374, 0.9987], ["Si", 0.3336, 0.6667, 0.9991], ["Si", 0.3369, 0.1636, 0.0001], ["Si", 0.4992, 0.5016, 0.9987], ["Si", 0.6713, 0.834, 1.0], ["Si", 0.5019, 0.9984, 0.0027], ["Si", 0.6662, 0.3334, 0.0027], ["Si", 0.8367, 0.6642, 0.9988], ["Si", 0.8321, 0.1657, 0.0006], ["C", 0.1645, 0.6642, 0.0134], ["C", 0.334, 0.9978, 0.0151], ["C", 0.1687, 0.167, 0.0127], ["C", 0.3344, 0.5012, 0.0141], ["C", 0.5031, 0.8317, 0.0142], ["C", 0.4989, 0.3339, 0.0139], ["C", 0.6695, 0.6662, 0.0132], ["C", 0.8339, 0.0011, 0.0145], ["C", 0.6678, 0.1667, 0.0153], ["C", 0.8343, 0.4995, 0.0148], ["C", 0.0023, 0.8354, 0.0123], ["C", 0.0007, 0.3307, 0.0136], ["Si", 0.1659, 0.6659, 0.0564], ["Si", 0.3328, 0.9993, 0.0573], ["Si", 0.167, 0.1668, 0.0562], ["Si", 0.3335, 0.5002, 0.0565], ["Si", 0.5005, 0.8323, 0.0569], ["Si", 0.4993, 0.3337, 0.0568], ["Si", 0.667, 0.6663, 0.0563], ["Si", 0.8334, 0.0003, 0.0571], ["Si", 0.6673, 0.1666, 0.0576], ["Si", 0.8338, 0.5004, 0.057], ["Si", 0.0004, 0.8337, 0.0562], ["Si", 0.0003, 0.3329, 0.0566], ["C", 0.1667, 0.5, 0.071], ["C", 0.3333, 0.8333, 0.071], ["C", 0.1667, 1.0, 0.071], ["C", 0.3333, 0.3333, 0.071], ["C", 0.5, 0.6667, 0.071], ["C", 0.5, 0.1667, 0.071], ["C", 0.6667, 0.5, 0.071], ["C", 0.8333, 0.8333, 0.071], ["C", 0.6667, 1.0, 0.071], ["C", 0.8333, 0.3333, 0.071], ["C", 0.0, 0.6667, 0.071], ["C", 0.0, 0.1667, 0.071], ["Si", 0.1667, 0.5, 0.1138], ["Si", 0.3333, 0.8333, 0.1138], ["Si", 0.1667, 1.0, 0.1138], ["Si", 0.3333, 0.3333, 0.1138], ["Si", 0.5, 0.6667, 0.1138], ["Si", 0.5, 0.1667, 0.1138], ["Si", 0.6667, 0.5, 0.1138], ["Si", 0.8333, 0.8333, 0.1138], ["Si", 0.6667, 1.0, 0.1138], ["Si", 0.8333, 0.3333, 0.1138], ["Si", 0.0, 0.6667, 0.1138], ["Si", 0.0, 0.1667, 0.1138], ["C", 0.1667, 0.6667, 0.1281], ["C", 0.3333, 0.0, 0.1281], ["C", 0.1667, 0.1667, 0.1281], ["C", 0.3333, 0.5, 0.1281], ["C", 0.5, 0.8333, 0.1281], ["C", 0.5, 0.3333, 0.1281], ["C", 0.6667, 0.6667, 0.1281], ["C", 0.8333, 0.0, 0.1281], ["C", 0.6667, 0.1667, 0.1281], ["C", 0.8333, 0.5, 0.1281], ["C", 0.0, 0.8333, 0.1281], ["C", 0.0, 0.3333, 0.1281], ["Si", 0.1667, 0.6667, 0.1708], ["Si", 0.3333, 0.0, 0.1708], ["Si", 0.1667, 0.1667, 0.1708], ["Si", 0.3333, 0.5, 0.1708], ["Si", 0.5, 0.8333, 0.1708], ["Si", 0.5, 0.3333, 0.1708], ["Si", 0.6667, 0.6667, 0.1708], ["Si", 0.8333, 0.0, 0.1708], ["Si", 0.6667, 0.1667, 0.1708], ["Si", 0.8333, 0.5, 0.1708], ["Si", 0.0, 0.8333, 0.1708], ["Si", 0.0, 0.3333, 0.1708], ["C", 1.0, 0.5, 0.1849], ["C", 0.1667, 0.8333, 0.1849], ["C", 0.0, 0.0, 0.1849], ["C", 0.1667, 0.3333, 0.1849], ["C", 0.3333, 0.6667, 0.1849], ["C", 0.3333, 0.1667, 0.1849], ["C", 0.5, 0.5, 0.1849], ["C", 0.6667, 0.8333, 0.1849], ["C", 0.5, 1.0, 0.1849], ["C", 0.6667, 0.3333, 0.1849], ["C", 0.8333, 0.6667, 0.1849], ["C", 0.8333, 0.1667, 0.1849], ["Si", 1.0, 0.5, 0.2277], ["Si", 0.1667, 0.8333, 0.2277], ["Si", 0.0, 0.0, 0.2277], ["Si", 0.1667, 0.3333, 0.2277], ["Si", 0.3333, 0.6667, 0.2277], ["Si", 0.3333, 0.1667, 0.2277], ["Si", 0.5, 0.5, 0.2277], ["Si", 0.6667, 0.8333, 0.2277], ["Si", 0.5, 1.0, 0.2277], ["Si", 0.6667, 0.3333, 0.2277], ["Si", 0.8333, 0.6667, 0.2277], ["Si", 0.8333, 0.1667, 0.2277], ["C", 0.1667, 0.6667, 0.242], ["C", 0.3333, 0.0, 0.242], ["C", 0.1667, 0.1667, 0.242], ["C", 0.3333, 0.5, 0.242], ["C", 0.5, 0.8333, 0.242], ["C", 0.5, 0.3333, 0.242], ["C", 0.6667, 0.6667, 0.242], ["C", 0.8333, 0.0, 0.242], ["C", 0.6667, 0.1667, 0.242], ["C", 0.8333, 0.5, 0.242], ["C", 0.0, 0.8333, 0.242], ["C", 0.0, 0.3333, 0.242], ["H", 0.1667, 0.6667, 0.2661], ["H", 0.3333, 0.0, 0.2661], ["H", 0.1667, 0.1667, 0.2661], ["H", 0.3333, 0.5, 0.2661], ["H", 0.5, 0.8333, 0.2661], ["H", 0.5, 0.3333, 0.2661], ["H", 0.6667, 0.6667, 0.2661], ["H", 0.8333, 0.0, 0.2661], ["H", 0.6667, 0.1667, 0.2661], ["H", 0.8333, 0.5, 0.2661], ["H", 0.0, 0.8333, 0.2661], ["H", 0.0, 0.3333, 0.2661], ["Nb", 0.3351, 0.0716, 0.8264], ["O", 0.0157, 0.9994, 0.6559], ["O", 0.4284, 0.2423, 0.8055], ["Y", 0.6104, 0.7242, 0.8563], ["O", 0.5505, 0.1563, 0.9171], ["O", 0.3536, 0.1069, 0.7542], ["Y", 0.9273, 0.1185, 0.8567], ["Y", 0.2881, 0.7644, 0.6939], ["O", 0.8152, 0.4354, 0.9114], ["Nb", 0.5263, 0.3979, 0.6871], ["O", 0.6681, 0.3277, 0.9657], ["O", 0.4852, 0.4263, 0.7587], ["O", 0.4998, 0.5104, 0.9618], ["O", 0.946, 0.7031, 0.7861], ["O", 0.6114, 0.1449, 0.7616], ["O", 0.1998, 0.3302, 0.7712], ["O", 0.0478, 0.2043, 0.7084], ["O", 0.9008, 0.5459, 0.8414], ["O", 0.9359, 0.3358, 0.7675], ["O", 0.2581, 0.7438, 0.7493], ["Y", 0.0189, 0.6374, 0.9292], ["O", 0.7202, 0.99, 0.7137], ["O", 0.6393, 0.3313, 0.6586], ["O", 0.3327, 0.6714, 0.963], ["O", 0.8399, 0.811, 0.7082], ["Nb", 0.531, 0.2823, 0.7631], ["Y", 0.7759, 0.0832, 0.7637], ["Y", 0.5711, 0.0138, 0.8806], ["O", 0.5933, 0.4873, 0.8455], ["Nb", 0.7531, 0.5383, 0.8203], ["O", 0.5951, 0.57, 0.7068], ["Y", 0.188, 0.1784, 0.9336], ["O", 0.4984, 0.9978, 0.9658], ["O", 0.5767, 0.2984, 0.7171], ["Nb", 0.4215, 0.9294, 0.7603], ["O", 0.7112, 0.4126, 0.7873], ["Nb", 0.0812, 0.9183, 0.8762], ["O", 0.1381, 0.0056, 0.7983], ["Nb", 0.8295, 0.006, 0.9319], ["O", 0.9868, 0.0536, 0.9036], ["O", 0.5614, 0.8841, 0.7702], ["Nb", 0.0065, 0.3594, 0.6878], ["O", 0.1543, 0.8298, 0.658], ["Nb", 0.3621, 0.9832, 0.9364], ["O", 0.4948, 0.9911, 0.6575], ["Y", 0.1641, 0.607, 0.8502], ["Y", 0.0292, 0.5787, 0.7568], ["O", 0.8459, 0.6595, 0.9618], ["O", 0.8155, 0.1554, 0.9623], ["O", 0.4848, 0.1046, 0.8517], ["O", 0.3303, 0.1885, 0.6566], ["Nb", 0.6612, 0.8071, 0.6986], ["Y", 0.6725, 0.6483, 0.932], ["O", 0.5082, 0.5776, 0.897], ["Y", 0.1567, 0.1131, 0.7537], ["O", 0.3785, 0.618, 0.848], ["O", 0.1471, 0.5816, 0.8993], ["Nb", 0.0676, 0.346, 0.7971], ["Y", 0.348, 0.3917, 0.8588], ["O", 0.9785, 0.4744, 0.9627], ["O", 0.2267, 0.1273, 0.8552], ["O", 0.3479, 0.9343, 0.8005], ["O", 0.7924, 0.1425, 0.9059], ["O", 0.4393, 0.9678, 0.7169], ["O", 0.2242, 0.007, 0.9102], ["O", 0.9859, 0.0177, 0.9616], ["O", 0.2402, 0.3362, 0.9002], ["O", 0.8386, 0.1876, 0.6585], ["O", 0.0085, 0.4889, 0.657], ["O", 0.1798, 0.3442, 0.9618], ["O", 0.1329, 0.003, 0.7069], ["O", 0.3399, 0.1465, 0.9629], ["O", 0.7464, 0.7221, 0.8158], ["O", 0.4703, 0.7188, 0.7128], ["O", 0.1747, 0.8443, 0.8541], ["O", 0.0326, 0.6963, 0.7115], ["O", 0.912, 0.9547, 0.7654], ["Nb", 0.9392, 0.8665, 0.7989], ["O", 0.3861, 0.8685, 0.9092], ["O", 0.6968, 0.9613, 0.8516], ["Y", 0.6333, 0.1399, 0.6924], ["O", 0.8533, 0.3219, 0.7104], ["O", 0.9456, 0.7642, 0.8992], ["O", 0.8517, 0.6808, 0.6566], ["Nb", 0.7418, 0.2741, 0.9332], ["Y", 0.361, 0.5068, 0.7351], ["O", 0.917, 0.1463, 0.8067], ["O", 0.496, 0.4919, 0.6535], ["O", 0.1567, 0.5022, 0.7128], ["Nb", 0.989, 0.8049, 0.6866], ["O", 0.7099, 0.8565, 0.9066], ["O", 0.3274, 0.664, 0.6563], ["O", 0.1442, 0.3113, 0.6556], ["O", 0.1265, 0.5467, 0.7996], ["O", 0.6655, 0.8276, 0.6569], ["Nb", 0.1604, 0.1619, 0.6816], ["O", 0.3294, 0.3184, 0.7055], ["Y", 0.3027, 0.5382, 0.9249], ["O", 0.6963, 0.8445, 0.9625], ["O", 0.1875, 0.8392, 0.9614], ["O", 0.9522, 0.9266, 0.8452], ["O", 0.1073, 0.3536, 0.8418]]}, "definitions": "The barrier for holes is the channel's valence edge less the insulator's, and that for electrons is the insulator's conduction edge less the channel's. By our own rule, the glass's valence edge passes over one filled level for every 20 anions, which in oxides usually puts it 0.2 to 0.7 eV under the highest, and with nitrogen can put it further. Its conduction edge passes over up to as many empty levels that are spread over fewer than ten atoms.", "run_times": ["r²SCAN and HSE06 on the channel's crystal (8 atoms): 8 s on 16 vCPUs (Intel Xeon).", "melt, quench and vibrations of the glass with PET-MAD, 6 runs (96 atoms): 883 to 2,058 s each on 4 vCPUs (AMD EPYC, Intel Xeon).", "r²SCAN relaxation of the glass in the DFT code, 6 runs (96 atoms): 120 to 1,867 s each on 16 vCPUs (AMD EPYC, Intel Xeon).", "levels of the glass in the DFT code, once with HSE06 and twice with dielectric-dependent PBE0, 6 runs (96 atoms): 196 to 707 s each on 16 vCPUs (AMD EPYC, Intel Xeon).", "melt and quench of the insulator on the channel with PET-MAD, 10 runs (270 atoms): 675 to 1,665 s each on 16 vCPUs (AMD EPYC, Intel Xeon).", "r²SCAN relaxation of the stack in the DFT code, 10 runs (366 atoms): 184 to 508 s each on 16 vCPUs (AMD EPYC, Intel Xeon)."]}